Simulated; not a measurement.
{"property": "how strain changes a hop's barrier", "host": "C54 TiSi2", "formula": "TiSi2", "defect": "an interstitial B", "symbol": "B_i", "method": "Plane-wave PAW DFT, in a supercell of 96 sites with 4×4×4 k-points, Methfessel–Paxton smearing of 0.2 eV and the defect's own symmetry, at 0 K and without vibrations, dispersion or spin–orbit coupling. The starts are the lowest form and the highest saddle of the lowest path for long-range travel that a search with elastic bands had found in r²SCAN, without strain and with an older build. PBEsol relaxed the atoms to 0.005 eV/Å without strain, and to 0.01 at each strain of the series. The saddle, to twice those forces, came from a minimum-mode search on 2×2×2 k-points that tested its curvature and order once but not its ends, and was mostly followed by relaxations across that mode and our own Newton steps along it. r²SCAN and RPBE each moved the atoms again, without strain. Each method has its own lattice and elastic constants, and its cutoff's middle is 390 eV in PBEsol, 450 eV in r²SCAN and 390 eV in RPBE. Each relaxed cell was searched for lower electronic states of that symmetry. A strained one starts from the unstrained structure and magnetic order, so another form may come lower under strain. Dipoles come from the stress less the perfect supercell's, averaged over the defect's own symmetry.", "known_error": "This kind missed its check against measurements. The main methods missed five measured migration volumes, all small and four of them in metals, by 93% of their mean size on average, and one in its sign. PBEsol came within 15% on average of ten activation volumes of diffusion in Cu, Ag, Au and Al, but those are mostly the vacancy's formation. Five interstitials' anisotropies at rest in bcc metals came within 4% on average, though four were measured only as one range. No compound or saddle's anisotropy was checked. The k-mesh suits the barrier and the migration volume, in which its error mostly cancels, but is coarse for each state's own relaxation volume and dipole. ", "definitions": "Strain and stress are positive in tension. The conventional cell's a lies along x and its b in the plane of x and y, and tensors are listed as xx, yy, zz, yz, xz and xy. The elastic dipole is minus the formation energy's slope in the strain, with the atoms' chemical potentials fixed. The relaxation volume is that energy's slope in the pressure, where 1 Å³ is 6.24 meV/GPa. It's the crystal's change of volume at a fixed number of sites. An atom's listed neighbours are only its nearest, and may leave out bonds that are over about a tenth longer. The barrier is the saddle's energy over the lowest form's, which needn't lie beside it, and leaves out the defect's formation. The migration dipole is the saddle's less the mean over the lowest form's orientations, and a positive migration volume means that pressure raises the barrier. Under biaxial strain the crystal is a film on the named plane with a free face, and under uniaxial stress a bar along the named direction with free sides, both by linear elasticity.", "notes": ["In this host the slopes under biaxial strain or uniaxial stress may depend on the k-mesh. In three of eight repeats on a finer k-mesh in non-cubic metals, a single defect's slope under biaxial strain or uniaxial stress moved by 12 to 17%, while its volume held.", "Without strain, one such path runs only along one line, or any equivalent one, and the search found none as low that spreads further."], "host_crystal": {"space_group": "Fddd", "a_b_c_Å": {"PBEsol": [4.761, 8.179, 8.499], "r²SCAN": [4.779, 8.228, 8.52], "RPBE": [4.836, 8.321, 8.611]}, "volume_per_atom_Å3": {"PBEsol": 13.79, "r²SCAN": 13.96, "RPBE": 14.44}, "bulk_modulus_GPa": {"PBEsol": 151, "r²SCAN": 147, "RPBE": 133}, "elastic_constants_in_PBEsol_GPa": {"C11": 336, "C12": 31, "C13": 87, "C22": 338, "C23": 27, "C33": 428, "C44": 76, "C55": 111, "C66": 124}}, "lowest_form": {"structure_in_PBEsol": {"point_group_within_0.04_Å": "2", "in_words": "One B lies between the sites, with 4 Si at 1.99 to 2.03 Å and 2 Ti at 2.47 Å. The host's other largest moves are Si by 0.33 Å and Si by 0.33 Å.", "nearest_atoms_Å": ["B 0.00 0.00 0.00", "Si 1.42 0.86 1.09", "Si -1.42 -0.86 1.09", "Si -0.07 1.50 -1.36", "Si 0.07 -1.50 -1.36", "Ti -1.16 1.98 0.91", "Ti 1.16 -1.98 0.91"]}, "Bader_charges_and_volumes_in_PBEsol": "B -2.07 e and 12.8 Å³; the perfect host's Si -0.54 e and 15.6 Å³; the perfect host's Ti +1.08 e and 10.2 Å³", "elastic_dipole_eV": {"PBEsol": [3.8, 3.0, 6.6, 0.0, 0.0, 2.5], "r²SCAN": [3.8, 2.6, 6.7, 0.0, 0.0, 2.2], "RPBE": [3.7, 2.8, 6.3, 0.0, 0.0, 2.1]}, "relaxation_volume_Å3": {"PBEsol": 4.5, "r²SCAN": 4.4, "RPBE": 4.8}}, "saddle": {"structure_in_PBEsol": {"point_group_within_0.04_Å": "1", "in_words": "One B has 2 Si at 1.93 to 2.02 Å, 1 Ti at 2.19 Å, 1 Si at 2.29 Å and 1 Ti at 2.55 Å, and lies 0.69 Å from a site of Si, which in the perfect crystal has 10 neighbours at a mean 2.65 Å. One Si lies between the sites, with 1 B at 1.93 Å, 3 Si at 2.22 to 2.34 Å and 3 Ti at 2.51 to 2.52 Å. The host's other largest moves are Si by 0.40 Å and Si by 0.38 Å.", "nearest_atoms_Å": ["Si 0.68 -0.48 0.49", "B -0.68 0.48 -0.49", "Si -1.48 0.71 -2.33", "Ti -2.62 1.44 -0.16", "Si 2.45 -1.52 -0.35", "Si 1.11 0.98 2.19", "Si -0.24 2.70 -0.14", "Si 0.89 -2.16 2.10", "Ti 2.16 1.44 -0.15", "Ti -1.40 -0.58 1.91", "Ti -0.23 -2.73 -0.16", "Ti 0.91 -0.58 -2.18"]}, "Bader_charges_and_volumes_in_PBEsol": "B -1.39 e and 12.1 Å³; Si -0.22 e and 12.8 Å³", "elastic_dipole_eV": {"PBEsol": [8.7, 10.4, 6.2, 1.0, -1.0, -1.7], "r²SCAN": [8.7, 10.5, 6.2, 1.0, -1.3, -1.1], "RPBE": [8.4, 9.8, 5.8, 0.9, -0.9, -1.2]}, "relaxation_volume_Å3": {"PBEsol": 9.2, "r²SCAN": 9.6, "RPBE": 10.0}}, "hop": {"largest_moves_between_its_ends": "B by (1.2, 2.1, -0.3) Å", "barrier_eV": {"PBEsol": 1.77, "r²SCAN": 1.72, "RPBE": 1.61}, "migration_dipole_eV": {"PBEsol": [4.9, 7.4, -0.4, 1.0, -1.0, -1.7], "r²SCAN": [4.9, 7.9, -0.4, 1.0, -1.3, -1.1], "RPBE": [4.7, 7.0, -0.5, 0.9, -0.9, -1.2]}, "migration_volume_Å3": {"PBEsol": 4.8, "r²SCAN": 5.2, "RPBE": 5.2}, "slopes_of_the_barrier": {"meV_per_%_of_biaxial_strain": {"(0 0 1)": {"PBEsol": -124, "r²SCAN": -130, "RPBE": -119}}, "meV_per_%_of_strain_under_uniaxial_stress": {"[1 0 0]": {"PBEsol": -44, "r²SCAN": -46, "RPBE": -44}}}, "classical_rates_with_an_assumed_prefactor_of_1e13_per_s": {"at_400_°C": {"log10_of_hops_per_s": {"PBEsol": -0.3, "r²SCAN": 0.1, "RPBE": 1.0}, "factor_at_1_GPa_of_pressure": {"PBEsol": 0.6, "r²SCAN": 0.57, "RPBE": 0.57}, "range_of_the_methods_in_decades": 1.3}}}, "agreement_of_the_methods": "Each of the defect's volumes and slopes has 3 methods. Of the 5 that aren't close to zero, they agree on every sign, and their range is a median 8% of the largest size.", "series_in_PBEsol": {"hydrostatic_pressure": {"volume_change_%": [-1.5, 0.0, 1.5], "pressure_GPa": [2.35, 0.0, -2.19], "lowest_form": {"mean_distance_from_B_to_its_4_nearest_Si_Å": [2.002, 2.01, 2.019]}, "saddle": {"mean_distance_from_B_to_its_2_nearest_Si_Å": [1.967, 1.975, 1.982]}, "barrier_eV": [1.841, 1.773, 1.706]}, "biaxial_strain_on_(0 0 1)": {"strain_%": [-2.0, -1.0, 0.0, 1.0, 2.0], "stress_GPa": [-7.89, -3.73, 0.0, 3.33, 6.28], "volume_change_per_unit_strain": 1.73, "lowest_form": {"mean_distance_from_B_to_its_4_nearest_Si_Å": [1.987, 1.999, 2.01, 2.022, 2.033]}, "saddle": {"mean_distance_from_B_to_its_2_nearest_Si_Å": [1.961, 1.967, 1.975, 1.982, 1.988]}, "barrier_eV": [2.043, 1.902, 1.773, 1.653, 1.541]}, "uniaxial_stress_along_[1 0 0]": {"strain_%": [-1.0, 0.0, 1.0], "stress_GPa": [-3.27, 0.0, 3.06], "volume_change_per_unit_strain": 0.73, "lowest_form": {"mean_distance_from_B_to_its_4_nearest_Si_Å": [2.005, 2.01, 2.016]}, "saddle": {"mean_distance_from_B_to_its_2_nearest_Si_Å": [1.972, 1.975, 1.978]}, "barrier_eV": [1.819, 1.773, 1.731]}}, "run_times": ["PBEsol relaxation and search for lower states of the perfect supercell, in the DFT code (96 atoms): 91 s on 32 vCPUs (AMD EPYC).", "PBEsol relaxation and search for lower states, in the DFT code (97 atoms): 186 s on 32 vCPUs (AMD EPYC).", "PBEsol relaxations and searches for lower states under strain of the perfect supercell, in the DFT code, 3 runs (96 atoms): 197 to 378 s each on 32 vCPUs (AMD EPYC).", "PBEsol relaxations and searches for lower states under strain, in the DFT code, 3 runs (97 atoms): 283 to 580 s each on 32 vCPUs (AMD EPYC).", "PBEsol saddle search, in the DFT code (97 atoms): 102 s on 32 vCPUs (AMD EPYC).", "PBEsol saddle search and search for lower states, in the DFT code (97 atoms): 165 s on 32 vCPUs (AMD EPYC).", "PBEsol saddle searches and searches for lower states under strain, in the DFT code, 3 runs (97 atoms): 349 to 766 s each on 32 vCPUs (AMD EPYC).", "r²SCAN relaxation and search for lower states of the perfect supercell, in the DFT code (96 atoms): 160 s on 32 vCPUs (AMD EPYC).", "r²SCAN relaxation and search for lower states, in the DFT code (97 atoms): 233 s on 32 vCPUs (AMD EPYC).", "r²SCAN saddle search and search for lower states, in the DFT code (97 atoms): 296 s on 32 vCPUs (AMD EPYC).", "RPBE relaxation and search for lower states of the perfect supercell, in the DFT code (96 atoms): 89 s on 32 vCPUs (AMD EPYC).", "RPBE relaxation and search for lower states, in the DFT code (97 atoms): 143 s on 32 vCPUs (AMD EPYC).", "RPBE saddle search and search for lower states, in the DFT code (97 atoms): 196 s on 32 vCPUs (AMD EPYC)."]}